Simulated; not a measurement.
{"formula": "Y3Se2", "space_group": "P-3m1", "property": "plasma frequency and Fermi velocity", "method": {"name": "r²SCAN+rVV10", "program": "The DFT code and BoltzTraP2 26.3.1", "known_error": "In our tests on 28 metals, its plasma frequencies missed the measured ones by 13% in the median and were mostly too high, most of all in the magnets Fe and FeSn, at 1.7 and 2.6 times the measured."}, "notes": ["BoltzTraP2 interpolated the bands from 1103 irreducible k-points. The sums over the Fermi surface are at 300 K, without spin–orbit coupling. The plasma frequency is Drude's, unscreened. All electrons are taken to have one mean free path λ, which isn't calculated. Correlations that make electrons heavier are left out.", "These are the figures of the magnetic order that is given, and can change much with that order."], "caution": "The crystal's structure or ground state is in some doubt; see the notes after the results.", "structure": {"cell": {"a": 3.906, "c": 9.922}, "sites": [["Y", "1a", 0, 0, 0], ["Y", "2d", "1/3", "2/3", 0.3579], ["Se", "2d", "1/3", "2/3", 0.8252]], "relaxed_in": "r²SCAN+rVV10", "starting_structure": "a calculated one from the Alexandria database"}, "values": {"plasma_frequency_eV": 2.78, "rms_fermi_velocity_1e5_m_per_s": 3.51, "resistivity_times_mean_free_path_1e-16_ohm_m2": 24.8, "lowest_plasma_frequency_eV": 2.43, "highest_plasma_frequency_eV": 2.93, "resistivity_times_mean_free_path_along_best_axis_1e-16_ohm_m2": 22.8, "resistivity_times_mean_free_path_along_worst_axis_1e-16_ohm_m2": 30.1, "spin_polarisation_of_current_percent": -22}, "ground_state": {"method": "r²SCAN+rVV10", "program": "dft", "energy_above_hull_meV_per_atom": 39, "magnetic_order": "ferromagnetic", "kind_of_order_is_decided_in_this_method": false}, "notes_on_the_results": {"notes": ["The plasma frequency is 2.93 eV in the ab plane and 2.43 along c, with a root mean square of 2.78.", "The resistivity times λ is 22.8 × 10⁻¹⁶ Ω m² in the ab plane and 30.1 along c, with a harmonic mean of 24.8.", "The mean plasma frequency is 1.74 eV for the majority spin and 2.16 eV for the minority spin, which add in squares. In these sums the two spins have 0.33 and 0.30 states per eV and atom, with root-mean-square velocities of 3.03 and 3.96 × 10⁵ m/s. With one relaxation time, the current's spin polarisation is 22%, in favour of the minority spin.", "The remaining notes are on the crystal's structure and ground state.", "The crystal lies 39 meV per atom above another structure of this formula, one from Alexandria in space group R-3m.", "The magnetic order is undecided, since the lowest states are too close to rank with confidence. DFT often gives a metal weak moments that the real one lacks, so this one's may not be real."]}, "run_times": {"this_property": ["r²SCAN+rVV10 single point with band energies, 7 runs (5 atoms, 882 k-points, spin-polarised): from 17 s (bands at 204 k-points) to 33 s (bands at 1,103 k-points) on 16 vCPUs (AMD EPYC), summing to 2.7 min.", "BoltzTraP2, band interpolation and Boltzmann transport, 4 runs (5 atoms, 6 bands): from 4 s (449 irreducible k-points) to 9 s (1,103 irreducible k-points) on 4 vCPUs (Intel Xeon), summing to 23 s.", "Together these used 45 vCPU-minutes."]}}